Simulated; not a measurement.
{"material": "CdS₀.₄₃₇₅Se₀.₄₃₇₅Te₀.₁₂₅/InAs on GaSb(110)", "family": "junctions between semiconductors of different families", "design": {"substrate": "GaSb", "face": "110", "first": "CdS0.4375Se0.4375Te0.125", "second": "InAs"}, "junction": "CdS₀.₄₃₇₅Se₀.₄₃₇₅Te₀.₁₂₅/InAs on GaSb(110)", "substrate": "GaSb", "face": "110", "method": "VASP. Each layer is strained to the substrate's lattice and relaxed in r²SCAN+rVV10. Its band edges are HSE06's, plus the shift that spin–orbit coupling gives the valence edge in r²SCAN. A superlattice of the two, relaxed in r²SCAN, lines them up. An alloy's conduction edge is the centre of its lowest unfolded valley. Its valence edge comes from the centre of its cell's three top levels, split again by the standard three-band formula, with its parents' calculated splitting under this strain and the cell's own strength of spin–orbit coupling.", "check_against_measurements": {"summary": "Against 14 measured junctions between families, the barrier for holes missed by 0.38 eV on average and by up to 0.75. Ten have germanium or its tin alloy as one side, six of them from one laboratory, and all ten steps came out too large in size. Only two join a III–V to a II–VI, and both came out about 0.2 eV too small. The other two, with silicon and copper chloride, came out 0.6 eV too small, and silicon-rich layers were left out of these rules after that was seen. Ten were measured on (001), where the offset depends on the interface's make-up, and all were calculated on (110). Barriers for electrons missed by 0.34 on average, their changes were no better than predicting none, and the gaps weren't scored.", "properties": {"barrier for holes": {"bar": "missed, with values 0.38 eV off on average against a bar of 0.34, though its error in a change is 0.17 where predicting no change has 0.49", "least_change_taken_as_resolved": "0.65 eV"}}, "failed": {"barrier for electrons": "an error in a change of 0.34 eV, against a bar of 0.17 and 0.33 for predicting no change"}}, "limits": "The atoms are at rest and the interfaces abrupt. Each layer is taken as coherent and uniform, whether or not it could be grown so. This method's gaps are mostly too small, by up to about 0.3 eV in cubic III–V compounds, 0.5 in cubic II–VI ones and 0.9 in ZnO, so it can close a narrow gap that is really open. Real interfaces between families mix and dope each other, which is left out. Against the centre of the top levels in cells of 256 atoms, in r²SCAN without spin–orbit coupling, an alloy's valence edge was mostly within 0.04 eV, but up to 0.12 too low in alloys of very unlike anions, whose highest, partly localised level lay up to 0.18 above it. The small cell also mixes the valleys, so the conduction edge can lie 0.3 eV above the cell's lowest level, and is then uncertain by about 0.1.", "definition": "A barrier is the step in energy that a carrier meets in passing from the first layer into the second, as the mean of the superlattice's two interfaces. For electrons it is the second layer's conduction edge less the first's, and for holes the first layer's valence edge less the second's.", "barriers_eV": {"HSE06": {"electrons": -0.353, "holes": -0.779}, "HSE06 with spin–orbit coupling": {"electrons": -0.353, "holes": -0.767}}, "alignment_as_calculated": "of type I, with both carriers in the second layer, though its smaller barrier is near enough to zero for the method's error to change the type", "first_layer": {"material": "CdS0.4375Se0.4375Te0.125", "cell": "one special quasirandom structure of 32 atoms", "unstrained_a_by_Vegards_law_A": 6.056, "mean_strain_in_plane_percent": 0.88, "strain_along_growth_axis_percent": -0.98, "mean_tensile_stress_in_plane_GPa": 0.7, "mean_bond_lengths_A": {"Cd–S": 2.562, "Cd–Se": 2.658, "Cd–Te": 2.786}, "band_gap_eV": {"HSE06": 1.486, "HSE06 with spin–orbit coupling": 1.373}, "HSE06_valleys_above_conduction_edge_eV": {"Γ": [0.0], "L": [1.74, 1.74, 1.86, 1.87], "X": [2.36, 2.36, 2.33], "Δ": [2.47, 2.46, 2.44]}, "splitting_of_top_two_valence_bands_from_its_parents_under_this_strain_eV": 0.053, "small_cells_own_highest_level_above_the_valence_edge_eV": 0.089, "structure_before_relaxing": {"cell_A": [[8.639, 0.0, 0.0], [0.0, 12.218, 0.0], [0.0, 0.0, 8.52]], "symbols": ["Cd", "S", "Cd", "S", "Cd", "Se", "Cd", "Se", "Cd", "S", "Cd", "S", "Cd", "S", "Cd", "S", "Cd", "Te", "Cd", "Se", "Cd", "Se", "Cd", "Se", "Cd", "S", "Cd", "Te", "Cd", "Se", "Cd", "Se"], "positions_A": [[0.0, 0.0, 1.065], [0.0, 1.527, 3.195], [2.16, 3.054, 3.195], [2.16, 4.582, 1.065], [0.0, 0.0, 5.325], [0.0, 1.527, 7.455], [2.16, 3.054, 7.455], [2.16, 4.582, 5.325], [0.0, 6.109, 1.065], [0.0, 7.636, 3.195], [2.16, 9.164, 3.195], [2.16, 10.691, 1.065], [0.0, 6.109, 5.325], [0.0, 7.636, 7.455], [2.16, 9.164, 7.455], [2.16, 10.691, 5.325], [4.32, 0.0, 1.065], [4.32, 1.527, 3.195], [6.48, 3.054, 3.195], [6.48, 4.582, 1.065], [4.32, 0.0, 5.325], [4.32, 1.527, 7.455], [6.48, 3.054, 7.455], [6.48, 4.582, 5.325], [4.32, 6.109, 1.065], [4.32, 7.636, 3.195], [6.48, 9.164, 3.195], [6.48, 10.691, 1.065], [4.32, 6.109, 5.325], [4.32, 7.636, 7.455], [6.48, 9.164, 7.455], [6.48, 10.691, 5.325]]}, "structure_after_relaxing": {"cell_A": [[8.639, 0.0, 0.0], [0.0, 12.218, 0.0], [0.0, 0.0, 8.481]], "symbols": ["Cd", "S", "Cd", "S", "Cd", "Se", "Cd", "Se", "Cd", "S", "Cd", "S", "Cd", "S", "Cd", "S", "Cd", "Te", "Cd", "Se", "Cd", "Se", "Cd", "Se", "Cd", "S", "Cd", "Te", "Cd", "Se", "Cd", "Se"], "positions_A": [[0.151, 0.059, 1.124], [0.052, 1.543, 3.198], [2.013, 3.172, 3.124], [2.124, 4.67, 1.062], [0.073, -0.02, 5.242], [0.044, 1.545, 7.408], [2.157, 3.153, 7.48], [2.127, 4.65, 5.303], [0.062, 6.195, 1.058], [0.051, 7.644, 3.18], [2.154, 9.145, 3.187], [2.105, 10.618, 1.071], [0.02, 6.225, 5.303], [0.062, 7.63, 7.422], [2.085, 9.195, 7.417], [2.115, 10.628, 5.292], [4.154, -0.103, 0.971], [4.287, 1.559, 3.195], [6.644, 3.067, 3.175], [6.512, 4.67, 1.062], [4.251, -0.181, 5.381], [4.278, 1.553, 7.4], [6.485, 3.049, 7.429], [6.516, 4.657, 5.302], [4.255, 6.105, 1.125], [4.261, 7.642, 3.179], [6.473, 8.939, 3.253], [6.517, 10.652, 1.065], [4.305, 6.131, 5.235], [4.263, 7.636, 7.421], [6.553, 8.979, 7.337], [6.523, 10.644, 5.287]]}}, "second_layer": {"material": "InAs", "cell": "four atoms", "unstrained_a_by_Vegards_law_A": 6.086, "mean_strain_in_plane_percent": 0.38, "strain_along_growth_axis_percent": -0.23, "mean_tensile_stress_in_plane_GPa": 0.4, "mean_bond_lengths_A": {"In–As": 2.64}, "band_gap_eV": {"HSE06": 0.354, "HSE06 with spin–orbit coupling": 0.253}, "HSE06_valleys_above_conduction_edge_eV": {"Γ": [-0.0], "L": [1.18, 1.18, 1.23, 1.23], "X": [1.77, 1.77, 1.79], "Δ": [1.84, 1.84, 1.85]}, "r2SCAN_splitting_of_top_two_valence_bands_eV": 0.031, "structure_before_relaxing": {"cell_A": [[4.32, 0.0, 0.0], [0.0, 6.109, 0.0], [0.0, 0.0, 4.294]], "symbols": ["In", "As", "In", "As"], "positions_A": [[0.0, 0.0, 1.073], [0.0, 1.527, 3.22], [2.16, 3.054, 3.22], [2.16, 4.582, 1.073]]}, "structure_after_relaxing": {"cell_A": [[4.32, 0.0, 0.0], [0.0, 6.109, 0.0], [0.0, 0.0, 4.293]], "symbols": ["In", "As", "In", "As"], "positions_A": [[-0.0, -0.002, 1.073], [0.0, 1.529, 3.22], [2.16, 3.052, 3.22], [2.16, 4.584, 1.073]]}}, "superlattice_before_relaxing": {"cell_A": [[8.639, 0.0, 0.0], [0.0, 12.218, 0.0], [0.0, 0.0, 34.135]], "symbols": ["Cd", "S", "Cd", "S", "Cd", "Se", "Cd", "Se", "Cd", "S", "Cd", "S", "Cd", "S", "Cd", "S", "Cd", "Te", "Cd", "Se", "Cd", "Se", "Cd", "Se", "Cd", "S", "Cd", "Te", "Cd", "Se", "Cd", "Se", "Cd", "S", "Cd", "S", "Cd", "Se", "Cd", "Se", "Cd", "S", "Cd", "S", "Cd", "S", "Cd", "S", "Cd", "Te", "Cd", "Se", "Cd", "Se", "Cd", "Se", "Cd", "S", "Cd", "Te", "Cd", "Se", "Cd", "Se", "In", "As", "In", "As", "In", "As", "In", "As", "In", "As", "In", "As", "In", "As", "In", "As", "In", "As", "In", "As", "In", "As", "In", "As", "In", "As", "In", "As", "In", "As", "In", "As", "In", "As", "In", "As", "In", "As", "In", "As", "In", "As", "In", "As", "In", "As", "In", "As", "In", "As", "In", "As", "In", "As", "In", "As", "In", "As", "In", "As", "In", "As", "In", "As"], "positions_A": [[0.151, 0.059, 1.124], [0.052, 1.543, 3.198], [2.013, 3.172, 3.124], [2.124, 4.67, 1.062], [0.073, 12.198, 5.242], [0.044, 1.545, 7.408], [2.157, 3.153, 7.48], [2.127, 4.65, 5.303], [0.062, 6.195, 1.058], [0.051, 7.644, 3.18], [2.154, 9.145, 3.187], [2.105, 10.618, 1.071], [0.02, 6.225, 5.303], [0.062, 7.63, 7.422], [2.085, 9.195, 7.417], [2.115, 10.628, 5.292], [4.154, 12.115, 0.971], [4.287, 1.559, 3.195], [6.644, 3.067, 3.175], [6.512, 4.67, 1.062], [4.251, 12.037, 5.381], [4.278, 1.553, 7.4], [6.485, 3.049, 7.429], [6.516, 4.657, 5.302], [4.255, 6.105, 1.125], [4.261, 7.642, 3.179], [6.473, 8.939, 3.253], [6.517, 10.652, 1.065], [4.305, 6.131, 5.235], [4.263, 7.636, 7.421], [6.553, 8.979, 7.337], [6.523, 10.644, 5.287], [0.151, 0.059, 9.604], [0.052, 1.543, 11.679], [2.013, 3.172, 11.605], [2.124, 4.67, 9.543], [0.073, 12.198, 13.723], [0.044, 1.545, 15.888], [2.157, 3.153, 15.961], [2.127, 4.65, 13.783], [0.062, 6.195, 9.539], [0.051, 7.644, 11.661], [2.154, 9.145, 11.667], [2.105, 10.618, 9.551], [0.02, 6.225, 13.784], [0.062, 7.63, 15.903], [2.085, 9.195, 15.898], [2.115, 10.628, 13.773], [4.154, 12.115, 9.451], [4.287, 1.559, 11.676], [6.644, 3.067, 11.656], [6.512, 4.67, 9.542], [4.251, 12.037, 13.862], [4.278, 1.553, 15.881], [6.485, 3.049, 15.91], [6.516, 4.657, 13.783], [4.255, 6.105, 9.606], [4.261, 7.642, 11.66], [6.473, 8.939, 11.734], [6.517, 10.652, 9.546], [4.305, 6.131, 13.715], [4.263, 7.636, 15.901], [6.553, 8.979, 15.818], [6.523, 10.644, 13.768], [0.0, 12.216, 18.035], [0.0, 1.529, 20.181], [2.16, 3.052, 20.181], [2.16, 4.584, 18.035], [0.0, 12.216, 22.328], [0.0, 1.529, 24.475], [2.16, 3.052, 24.475], [2.16, 4.584, 22.328], [0.0, 12.216, 26.621], [0.0, 1.529, 28.768], [2.16, 3.052, 28.768], [2.16, 4.584, 26.621], [0.0, 12.216, 30.915], [0.0, 1.529, 33.061], [2.16, 3.052, 33.061], [2.16, 4.584, 30.915], [0.0, 6.107, 18.035], [0.0, 7.638, 20.181], [2.16, 9.161, 20.181], [2.16, 10.693, 18.035], [0.0, 6.107, 22.328], [0.0, 7.638, 24.475], [2.16, 9.161, 24.475], [2.16, 10.693, 22.328], [0.0, 6.107, 26.621], [0.0, 7.638, 28.768], [2.16, 9.161, 28.768], [2.16, 10.693, 26.621], [0.0, 6.107, 30.915], [0.0, 7.638, 33.061], [2.16, 9.161, 33.061], [2.16, 10.693, 30.915], [4.32, 12.216, 18.035], [4.32, 1.529, 20.181], [6.48, 3.052, 20.181], [6.48, 4.584, 18.035], [4.32, 12.216, 22.328], [4.32, 1.529, 24.475], [6.48, 3.052, 24.475], [6.48, 4.584, 22.328], [4.32, 12.216, 26.621], [4.32, 1.529, 28.768], [6.48, 3.052, 28.768], [6.48, 4.584, 26.621], [4.32, 12.216, 30.915], [4.32, 1.529, 33.061], [6.48, 3.052, 33.061], [6.48, 4.584, 30.915], [4.32, 6.107, 18.035], [4.32, 7.638, 20.181], [6.48, 9.161, 20.181], [6.48, 10.693, 18.035], [4.32, 6.107, 22.328], [4.32, 7.638, 24.475], [6.48, 9.161, 24.475], [6.48, 10.693, 22.328], [4.32, 6.107, 26.621], [4.32, 7.638, 28.768], [6.48, 9.161, 28.768], [6.48, 10.693, 26.621], [4.32, 6.107, 30.915], [4.32, 7.638, 33.061], [6.48, 9.161, 33.061], [6.48, 10.693, 30.915]]}, "superlattice_after_relaxing": {"cell_A": [[8.639, 0.0, 0.0], [0.0, 12.218, 0.0], [0.0, 0.0, 34.135]], "symbols": ["Cd", "S", "Cd", "S", "Cd", "Se", "Cd", "Se", "Cd", "S", "Cd", "S", "Cd", "S", "Cd", "S", "Cd", "Te", "Cd", "Se", "Cd", "Se", "Cd", "Se", "Cd", "S", "Cd", "Te", "Cd", "Se", "Cd", "Se", "Cd", "S", "Cd", "S", "Cd", "Se", "Cd", "Se", "Cd", "S", "Cd", "S", "Cd", "S", "Cd", "S", "Cd", "Te", "Cd", "Se", "Cd", "Se", "Cd", "Se", "Cd", "S", "Cd", "Te", "Cd", "Se", "Cd", "Se", "In", "As", "In", "As", "In", "As", "In", "As", "In", "As", "In", "As", "In", "As", "In", "As", "In", "As", "In", "As", "In", "As", "In", "As", "In", "As", "In", "As", "In", "As", "In", "As", "In", "As", "In", "As", "In", "As", "In", "As", "In", "As", "In", "As", "In", "As", "In", "As", "In", "As", "In", "As", "In", "As", "In", "As", "In", "As", "In", "As", "In", "As", "In", "As"], "positions_A": [[0.168, 0.049, 1.056], [0.063, 1.438, 3.211], [2.025, 3.067, 3.103], [2.135, 4.57, 1.017], [0.075, 12.095, 5.251], [0.043, 1.45, 7.408], [2.158, 3.057, 7.461], [2.127, 4.555, 5.279], [0.063, 6.141, 1.038], [0.054, 7.544, 3.2], [2.16, 9.043, 3.178], [2.124, 10.552, 1.059], [0.018, 6.128, 5.324], [0.059, 7.538, 7.439], [2.09, 9.095, 7.411], [2.118, 10.526, 5.283], [4.142, 12.13, 0.871], [4.284, 1.443, 3.201], [6.643, 2.938, 3.181], [6.503, 4.582, 1.083], [4.256, 11.931, 5.391], [4.277, 1.449, 7.414], [6.48, 2.951, 7.418], [6.517, 4.555, 5.288], [4.252, 6.089, 1.053], [4.263, 7.541, 3.182], [6.475, 8.831, 3.228], [6.508, 10.626, 1.08], [4.309, 6.034, 5.24], [4.27, 7.542, 7.423], [6.553, 8.9, 7.348], [6.526, 10.537, 5.271], [0.148, -0.037, 9.604], [0.059, 1.45, 11.68], [2.018, 3.09, 11.603], [2.126, 4.572, 9.53], [0.065, 12.069, 13.694], [0.002, 1.43, 15.859], [2.156, 3.023, 15.965], [2.115, 4.559, 13.792], [0.058, 6.093, 9.553], [0.051, 7.536, 11.682], [2.155, 9.036, 11.639], [2.11, 10.528, 9.54], [0.005, 6.143, 13.826], [0.01, 7.587, 15.953], [2.083, 9.15, 15.929], [2.109, 10.508, 13.74], [4.156, 12.037, 9.489], [4.282, 1.46, 11.734], [6.643, 2.964, 11.646], [6.51, 4.565, 9.535], [4.255, 11.891, 13.891], [4.314, 1.427, 15.915], [6.479, 3.024, 15.941], [6.518, 4.562, 13.763], [4.258, 6.007, 9.606], [4.26, 7.533, 11.669], [6.473, 8.83, 11.758], [6.514, 10.554, 9.573], [4.308, 6.026, 13.73], [4.305, 7.608, 15.889], [6.549, 9.09, 16.046], [6.528, 10.516, 13.808], [0.0, 12.227, 18.125], [-0.003, 1.646, 20.18], [2.156, 3.168, 20.18], [2.155, 4.644, 18.012], [0.001, 12.319, 22.325], [0.002, 1.633, 24.475], [2.158, 3.157, 24.482], [2.16, 4.683, 22.336], [0.002, 12.314, 26.619], [-0.005, 1.622, 28.771], [2.159, 3.134, 28.758], [2.158, 4.689, 26.627], [0.005, 12.336, 30.944], [0.035, 1.62, 33.108], [2.157, 3.153, 32.997], [2.165, 4.696, 30.88], [0.002, 6.14, 18.073], [-0.004, 7.74, 20.167], [2.156, 9.26, 20.177], [2.152, 10.737, 18.008], [0.001, 6.201, 22.312], [0.002, 7.737, 24.457], [2.158, 9.262, 24.478], [2.159, 10.792, 22.329], [0.001, 6.213, 26.608], [-0.005, 7.747, 28.753], [2.16, 9.262, 28.787], [2.158, 10.789, 26.631], [0.007, 6.199, 30.889], [0.026, 7.667, 33.052], [2.154, 9.194, 33.004], [2.167, 10.816, 30.933], [4.314, 12.216, 18.148], [4.32, 1.648, 20.188], [6.481, 3.177, 20.173], [6.482, 4.645, 17.995], [4.316, 12.32, 22.326], [4.317, 1.637, 24.467], [6.48, 3.152, 24.483], [6.478, 4.684, 22.337], [4.318, 12.308, 26.597], [4.326, 1.63, 28.729], [6.482, 3.157, 28.773], [6.482, 4.692, 26.627], [4.318, 12.354, 30.893], [4.29, 1.627, 33.05], [6.487, 3.071, 33.018], [6.477, 4.685, 30.928], [4.317, 6.123, 18.104], [4.321, 7.743, 20.18], [6.481, 9.269, 20.209], [6.482, 10.746, 18.052], [4.317, 6.205, 22.324], [4.316, 7.738, 24.471], [6.48, 9.251, 24.473], [6.478, 10.801, 22.346], [4.318, 6.209, 26.621], [4.327, 7.748, 28.764], [6.482, 9.279, 28.745], [6.481, 10.798, 26.601], [4.315, 6.216, 30.911], [4.295, 7.67, 33.091], [6.485, 9.095, 32.871], [6.476, 10.815, 30.887]]}, "run_times": ["r²SCAN+rVV10 relaxation of a strained layer in VASP, 2 runs (4 to 32 atoms): 77 to 2,660 s each on 16 vCPUs (AMD EPYC).", "r²SCAN and HSE06 levels of a strained layer in VASP, 2 runs (4 to 32 atoms): 84 to 2,416 s each on 16 vCPUs (AMD EPYC).", "r²SCAN levels of a strained layer, without and with spin–orbit coupling, in VASP, 2 runs (4 to 32 atoms): 62 to 998 s each on 16 vCPUs (AMD EPYC).", "r²SCAN relaxation of the superlattice in VASP (128 atoms): 2,299 s on 60 vCPUs (Intel Xeon)."]}